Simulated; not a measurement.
{"formula": "CaEuPb2", "space_group": "P4/mmm", "property": "orbital make-up of the electronic states", "method": {"name": "r²SCAN, with Löwdin's projections of the states", "program": "our DFT code", "known_error": "In our tests on 61 crystals, our DFT code and VASP agreed within 0.05 eV on a centre and 1 point on a share nine times in ten, but another choice of orbitals often changes a share by 10 to 60% of itself, and typically moves a centre by 0.1 eV, or by 0.3 for an early metal's d and 0.7 for a metal's p."}, "notes": ["Our DFT code projects the states on free atoms' orbitals, made orthogonal by Löwdin's method, and our own script averages over energy, so counts and shares are approximate.", "A shell's centre is the mean energy of the middle 80% of its filled states, over all its element's atoms, and its marks are the means around their 10% and 90% points. Its count includes its share of the bonds, so a formally empty shell has one too.", "Energies are from the Fermi level, and states are counted down to −12 eV, or −17 for Eu 5d, Pb 6s and Pb 6p. A shell may have gaps between its marks, so its centre is a mean and needn't be a level. Weight in a distant band can pull a mark far out, and the centre too.", "Densities of states are of both spins, and are converged to about 5%, except beside narrow peaks and in dips. Those at the Fermi level are averaged over about 0.1 eV, so beside a steep edge they take in its tail.", "The rest of the states lies in shells that aren't named, such as most elements' outer s, or in no orbital, as between the atoms. Most metals' empty p shells aren't projected on, so their neighbours' counts and shares take in part of that weight.", "The empty d shell of Ca is projected on for the shares, and not for the counts.", "The d shells of Ca and Eu are wide enough to take in part of the neighbours' states, so their weight in the filled states and at the Fermi level can be too high.", "These states are calculated without spin–orbit coupling, which would split Eu 4f and Pb 6p.", "The remaining notes are on the crystal's structure and ground state.", "r²SCAN puts Eu's filled 4f levels too high, which narrows the gap of a compound of divalent Eu or closes it, and its volume can be 5% too small.", "r²SCAN can choose the wrong magnetic order in a metal."], "structure": {"cell": {"a": 5.128, "c": 4.619}, "sites": [["Ca", "1a", 0, 0, 0], ["Eu", "1c", 0.5, 0.5, 0], ["Pb", "2e", 0, 0.5, 0.5]], "relaxed_in": "r²SCAN", "starting_structure": "a calculated one from the Alexandria database"}, "values": {"filled_shells": {"Eu 5d": {"electrons_per_atom": 1.7, "centre_eV": -2.77, "lower_mark_eV": -8.6, "upper_mark_eV": -0.6}, "Eu 4f": {"electrons_per_atom": 6.9, "centre_eV": -0.57, "lower_mark_eV": -0.7, "upper_mark_eV": -0.5}, "Pb 6s": {"electrons_per_atom": 1.6, "centre_eV": -8.58, "lower_mark_eV": -9.6, "upper_mark_eV": -5.8}, "Pb 6p": {"electrons_per_atom": 3.0, "centre_eV": -1.91, "lower_mark_eV": -3.9, "upper_mark_eV": -0.6}}, "states_at_the_fermi_level_per_eV_per_atom": 0.41, "mean_states_per_eV_per_atom_in_ranges_from_the_fermi_level": {"−1.5 to 0 eV": 1.64, "−0.3 to 0 eV": 0.36, "0 to 0.3 eV": 0.46, "0 to 1.5 eV": 0.58}, "shares_at_the_fermi_level_percent": {"Pb 6p": 47, "Eu 4f": 18, "Eu 5d": 14, "Ca 3d": 12, "Pb 6s": 5, "the rest": 4}, "states_at_the_fermi_level_per_eV_per_atom_of_its_element": {"Ca 3d": 0.19, "Eu 5d": 0.23, "Eu 4f": 0.29, "Pb 6s": 0.04, "Pb 6p": 0.39}}, "ground_state": {"method": "r²SCAN", "program": "our DFT code", "energy_above_hull_meV_per_atom": 2, "magnetic_order": "antiferromagnetic"}, "notes_on_the_results": {"notes": ["Within 1.5 eV of the Fermi level the density of states, per eV and atom and averaged over about 0.1 eV, is highest (7.28) at −0.55 eV. It stays above half of that from −0.68 to −0.48 eV. Within 1.5 eV of the Fermi level it is lowest (0.35) at −0.15 eV."]}, "run_times": {"this_property": ["Our DFT code, r²SCAN single point with density of states, 2 runs (8 atoms, 196 k-points, 1,183-point k-mesh for the density of states, spin-polarised): 32 to 36 s each on 16 vCPUs (Intel Xeon).", "Of these, the runs added for the analysis of the shells (methods run: r²SCAN) used 8.5 vCPU-minutes.", "Of these, the runs added for the analysis of the Fermi level (methods run: r²SCAN) used 9.6 vCPU-minutes.", "A calculation may also rest on runs that weren't added for it."]}}